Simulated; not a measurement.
{"what": "One He atom of 25 eV hits bare W(100), along the normal, as an ion from a plasma would", "aimed_at": "point 29 of an evenly scattered sequence", "series": "Other records change one of the energy, the projectile, the angle, the aim and the surface.", "method": "Born–Oppenheimer dynamics on r²SCAN forces from plane-wave PAW DFT in VASP, at a cutoff of 400 eV, with the PAW files W_sv_GW and He_GW, one k-point off Γ, Gaussian smearing of 0.2 eV and no dipole correction. Our script moved the atoms by velocity Verlet, with a varying time step. The slab was relaxed in r²SCAN, to forces of 0.04 eV/Å, and starts at rest, with no thermal or zero-point motion. The He arrives as a neutral atom with 25 eV far from the surface, and stands for an ion that has been neutralised on its way in. The atoms at the slab's back are on weak springs, with friction and a mass of at least 16 daltons, so that they take up the shock as a deep solid would. Atoms over 3.6 Å to the side of the first contact have a weaker friction, which takes up what would have spread sideways, unless the projectile has touched them or they're off their sites. Spin-polarised states are tried as atoms come loose, but only for H and for those with two or more unpaired electrons when free, and not always for fast ones, which can be taken out from 1 Å beyond a bond's length. If a trial's state is lower, and the atom or group that gains the moment is loose, that gets the difference back as motion, having been pulled back by too high a state. Otherwise the difference is lost. Whatever comes clear of the slab is taken out of the cell, and its energy is corrected for the rest of its way by calculating it and the slab apart. The run ends 60 fs after the last atom had 1 eV or was on its way out, or at a limit of time or steps. It goes on for up to 510 fs after the hardest collision while a halogen, or a projectile heavier than He, is driven in and most of the energy is potential, since it may then rebound. If a bond has changed, an atom other than H is over 2 Å from its place, or the slab has gained or lost an atom, it's then relaxed with its back held, which is a sudden quench.", "surface": "The slab was cut from the bulk crystal, with 7 atomic layers. The lowest 2 are held at the bulk's places. The cell is narrower than the usual one, in which the electrons converged too slowly. That should matter little, since He of this energy hardly moves W. For this impact it was thickened by 1.6 Å of its crystal. The cell is W₆₄, over 80 Å², and 11.1 Å thick. Here only 8 atoms count as its back, and the rest are free. In r²SCAN its top layer relaxed into the c(2×2) zigzag, with its atoms 0.28 Å to either side of their ideal places.", "known_errors": "This is one trajectory, and no yield or mean. The first collision changes smoothly with the aim and the energy, but what leaves and what damage stays can change wholly with a shift of a few tenths of an Å, as a real surface's vibrations would bring. The surface is undamaged, where one under a plasma is soon disordered. The electrons stay in their ground state, so an ion's neutralisation energy and any heating of the electrons are left out. Along the part of its path that lies no more than 1 Å outside the slab, Lindhard and Scharff's formula puts the projectile's loss to them at 1.6 eV (6% of its energy), which is only a rough guide for so slow an atom. The usual cells' sizes and frictions were tested with the learned potential NEP89 and a ZBL repulsion, on 780 impacts of Ar at 25 to 75 eV on 13 surfaces, against cells of about 800 to 1,500 atoms, which for the amorphous ones were wider but no deeper. The projectile's fate was the same in 97%, and the energy that it kept differed by a mean 0.4% of the impact's. Where either cell lost an atom off its top, both lost as many in about 70%. The counts of broken bonds differed by 28% of their mean. In r²SCAN this method passed our check against measured scattering and trapping of noble gases on Pt and W, which doesn't test damage or sputtering. For Xe of 4 to 14 eV on Pt(111), the 89 of 96 trajectories that left at the measured angles lost a mean 47% of their energy, against 53% measured at 800 K (Rettner, Barker and Bethune, Phys. Rev. Lett. 67, 2183 (1991), read off a later replot). Their mean error was 11% of the loss, and 34% of its larger changes, of which 94% had the right sign. That met the mark that we had set beforehand. Of He atoms of 8, 15 and 25 eV on W(100), in a narrower cell of 64 atoms with the c(2×2) reconstruction, 0 of 32, 4 of 32, 9 of 32 weren't reflected, which a thin slab and a short run overstate, against 1%, 6%, 20% measured (van Gorkum and Kornelsen, Radiat. Eff. 52, 25 (1980)). That met the mark that we had set beforehand.", "depths": "Depths count down from the host's top, which is the highest atom of its own elements in the slab at rest, outside any loose molecule, and are negative above that. Bonds are judged by distance.", "first_atoms_near_the_line_of_flight_in_r²SCAN": [{"atom": "W", "depth_Å": 0.0, "off_the_line_by_Å": 1.87, "bonded_to": "9 W", "its_shortest_bond_Å": 2.49, "Bader_charge_e": -0.11}, {"atom": "W", "depth_Å": 1.5, "off_the_line_by_Å": 0.6, "bonded_to": "13 W", "its_shortest_bond_Å": 2.49, "Bader_charge_e": 0.07}, {"atom": "W", "depth_Å": 3.1, "off_the_line_by_Å": 1.79, "bonded_to": "14 W", "its_shortest_bond_Å": 2.71, "Bader_charge_e": 0.02}, {"atom": "W", "depth_Å": 3.1, "off_the_line_by_Å": 1.93, "bonded_to": "14 W", "its_shortest_bond_Å": 2.72, "Bader_charge_e": 0.02}], "outcome_in_r²SCAN": "The He is reflected, and keeps 23.05 eV (92.2% of its energy). Nothing else leaves within 96 fs. No bond is left broken or new.", "the_trajectory_in_r²SCAN": {"fs": 96, "steps": 94, "the_projectile's_greatest_depth_Å": 0.82, "its_closest_approaches_Å": {"W": 1.09}, "what_came_clear": [{"what": "He", "through": "the top", "clear_after_fs": 32, "kinetic_energy_far_away_eV": 23.05, "degrees_from_the_normal": 14, "turned_by_degrees": 166, "cost_of_the_rest_of_its_way_when_taken_out_eV": -0.02}], "greatest_kinetic_energy_of_one_of_the_slab's_atoms_eV": {"W": {"in_the_trajectory": 1.01, "from_a_head-on_collision_of_two_free_atoms": 2.09}}, "where_the_energy_is_at_the_end_eV": {"the_motion_of_all_that_left": 23.05, "the_motion_of_all_that_stayed": 0.88, "potential_energy": 1.03, "taken_up_by_friction": 0.07, "lost_by_the_total's_error": -0.03}, "some_steps": {"columns": ["fs", "the projectile's depth, Å", "its kinetic energy, eV", "its nearest atom, Å", "the slab's kinetic energy, eV", "the potential energy, eV"], "rows": [[0.4, -2.97, 24.91, "W 3.51", 0.0, 0.07], [2.3, -2.32, 24.73, "W 2.98", 0.0, 0.25], [4.1, -1.67, 24.3, "W 2.51", 0.0, 0.68], [6.1, -1.02, 23.4, "W 2.13", 0.0, 1.59], [8.0, -0.37, 21.76, "W 1.90", 0.0, 3.23], [10.1, 0.27, 17.96, "W 1.39", 0.01, 6.97], [12.0, 0.71, 7.37, "W 1.09", 0.27, 17.55], [12.9, 0.79, 10.58, "W 1.16", 0.61, 13.84], [17.5, 0.76, 11.58, "W 1.19", 1.11, 12.36], [22.7, -0.42, 20.19, "W 1.93", 1.81, 3.05], [26.8, -1.68, 22.44, "W 2.49", 1.73, 0.88], [30.7, -2.94, 22.98, "W 3.47", 1.56, 0.48], [71.9, null, null, null, 0.29, 1.66]]}}, "the_hardest_collision": {"about": "The step with the greatest force on the projectile, before anything had left. Its potential energy counts from the slab at rest and the projectile far away, and is a single point in each method on r²SCAN's structures. ", "fs": 12.0, "depth_Å": 0.71, "nearest_atom": "W", "distance_Å": 1.09, "r²SCAN_force_eV_per_Å": 66.0, "the_projectile's_kinetic_energy_eV": 7.37, "potential_energy_eV": {"r²SCAN": 17.55, "r²SCAN+rVV10": 17.5, "PBEsol": 17.01, "RPBE": 17.98}, "the_methods'_spread": "0.97 eV, which is 4% of the impact's energy"}, "starting_structure": {"about": "36 atoms at and beneath the first contact, relaxed in r²SCAN. All places are in Cartesian Å, with x and y from the aim, and z from the host's top. The line of flight crosses x = y = 0 at z = 2.00.", "cell": [[0.0, 8.942, 0.0], [-8.942, -4.471, 0.0], [0.0, 0.0, 25.1]], "atoms": ["W 1.75 -0.66 0.00", "W -0.51 2.13 0.00", "W -0.51 -2.34 0.00", "W -2.72 -0.66 0.00", "W 1.75 3.81 0.00", "W 3.96 2.14 0.00", "W 3.96 -2.34 0.00", "W -2.72 3.81 0.00", "W -0.50 -0.34 -1.50", "W 1.74 1.82 -1.50", "W 1.74 -2.65 -1.50", "W -2.73 1.81 -1.50", "W -2.73 -2.66 -1.50", "W 3.97 -0.34 -1.50", "W -0.50 4.13 -1.50", "W -4.97 -0.34 -1.50", "W 1.74 -0.39 -3.10", "W -0.49 1.87 -3.10", "W -0.49 -2.60 -3.10", "W -2.73 -0.40 -3.10", "W 3.98 1.87 -3.10", "W 1.75 4.08 -3.10", "W 3.98 -2.60 -3.10", "W -2.73 4.08 -3.10", "W -0.49 -0.38 -4.66", "W 1.75 1.86 -4.66", "W 1.75 -2.61 -4.66", "W -2.72 1.86 -4.66", "W -2.72 -2.61 -4.66", "W 3.98 -0.38 -4.66", "W -0.49 4.09 -4.66", "W -4.96 -0.38 -4.66", "W 1.75 -0.38 -6.27", "W -0.48 1.86 -6.27", "W -0.48 -2.61 -6.27", "W -2.72 -0.38 -6.27"]}, "run_times": ["r²SCAN relaxation in VASP, 3 runs (64 atoms): 2,251 to 3,655 s each on 32 vCPUs (AMD EPYC).", "single points of a free atom or molecule in VASP, in several spin states (r²SCAN) (1 atoms): 33 s on 16 vCPUs (AMD EPYC).", "a leg of a r²SCAN trajectory in VASP (65 atoms): 6,653 s on 32 vCPUs (AMD EPYC).", "single points in VASP (r²SCAN, r²SCAN+rVV10, PBEsol, RPBE), 2 runs (64 to 65 atoms): 852 to 1,292 s each on 32 vCPUs (AMD EPYC, Intel Xeon).", "single points of a free atom or molecule in VASP, in several spin states (r²SCAN, r²SCAN+rVV10, PBEsol, RPBE) (1 atoms): 79 s on 16 vCPUs (AMD EPYC).", "r²SCAN single point in VASP, with Bader's charges by critic2 (64 atoms): 726 s on 32 vCPUs (Intel Xeon)."]}